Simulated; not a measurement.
{"formula": "Cu2SnS3", "space_group": "Cc", "property": "phonon spectrum", "method": {"name": "harmonic phonons by finite displacements in r²SCAN", "program": "The DFT code for the forces and phonopy 4.13 for the dynamical matrices, with our own scripts for the force constants, their interpolation and the sums", "known_error": "In our tests on crystals that r²SCAN makes metals without moments, the entropy at 298 K was typically 2% from the measured one and at worst 13% too low (13 crystals), the highest optical frequency at Γ, without any longitudinal shift, typically 4% and at worst 14% (14), and the zone's boundary wasn't tested. Those tests had phonopy's usual interpolation, and not this one, which hasn't been tested against measurement. It's least sure for the softest sound waves, which it can make too stiff or too soft, and so for the displacements, above all in layers, chains or molecules."}, "notes": ["The force constants are from frozen waves at 6 distinct wavevectors, on a superlattice that is at least 13 Å across.", "The electrons are smeared by 0.15 eV, which weakens any anomaly that comes from the Fermi surface.", "The sums over the modes are given whether or not the crystal survives to each temperature, and leave out anharmonicity, thermal expansion and the electrons' part.", "The k-points can move a metal's low modes far: in our tests a denser mesh raised one by half in one metal, and made a large imaginary one real in another.", "An instability that the Fermi surface causes between the calculated wavevectors could be missed, as could a weak one to a uniform strain.", "The Debye temperature is that of a Debye spectrum with the same mean frequency, and can lie far from the usual one, which rests on the sound waves.", "Wavevectors q are in the reciprocal axes of the conventional cell. After ≡ comes the shortest equivalent one.", "The values leave out spin–orbit coupling.", "The remaining notes are on the crystal's structure and ground state.", "r²SCAN puts Cu's and Ag's filled d levels too high, so such a compound's gap is typically 0.6 to 1.1 eV too narrow, and can close."], "caution": "Some of these results are doubtful; see the notes after them.", "structure": {"cell": {"a": 6.642, "b": 11.502, "c": 6.665, "beta": 109.64}, "sites": [["Cu", "4a", 0, 0.0819, 0], ["Cu", "4a", 0.0098, 0.2477, 0.4995], ["Sn", "4a", 0.0211, 0.4072, 0.0168], ["S", "4a", 0.371, 0.0904, 0.1171], ["S", "4a", 0.3756, 0.2606, 0.6352], ["S", "4a", 0.4062, 0.4155, 0.1353]], "relaxed_in": "r²SCAN", "starting_structure": "a measured one from the Crystallography Open Database"}, "values": {"has_imaginary_modes": false, "highest_frequency_cm-1": 360, "optical_frequencies_at_gamma_cm-1": [57, 59, 67, 74, 78, 81, 88, 90, 94, 95, 127, 132, 143, 144, 146, 224, 225, 233, 245, 250, 267, 274, 276, 276, 280, 282, 292, 296, 305, 332, 334, 351, 354], "frequencies_at_zone_boundary_cm-1": {"q = (0, 0, 1/2)": [45, 45, 47, 47, 71, 71, 78, 78, 91, 91, 94, 94, 114, 114, 133, 133, 144, 144, 228, 228, 250, 250, 262, 262, 269, 269, 280, 280, 283, 283, 301, 301, 339, 339, 354, 354], "q = (1, 0, 0) ≡ (0, 1, 0)": [48, 49, 59, 60, 68, 71, 72, 75, 82, 82, 90, 93, 111, 112, 131, 134, 144, 150, 228, 229, 245, 248, 255, 255, 261, 272, 280, 286, 292, 294, 299, 305, 333, 334, 354, 356], "q = (1/2, 1/2, 0)": [52, 56, 66, 68, 70, 73, 75, 81, 84, 87, 90, 93, 112, 115, 131, 137, 143, 144, 230, 232, 248, 248, 259, 265, 267, 271, 274, 277, 289, 291, 297, 301, 332, 341, 355, 360], "q = (1/2, 1/2, 1/2)": [58, 59, 62, 63, 68, 70, 72, 74, 74, 77, 85, 89, 119, 123, 129, 135, 140, 147, 231, 232, 247, 252, 256, 262, 265, 268, 275, 280, 290, 291, 302, 303, 329, 334, 355, 359], "q = (1, 0, 1/2) ≡ (0, 1, 1/2)": [66, 66, 68, 68, 71, 71, 77, 77, 79, 79, 89, 89, 123, 123, 132, 132, 139, 139, 231, 231, 256, 256, 260, 260, 270, 270, 275, 275, 285, 285, 299, 299, 340, 340, 355, 355]}, "dispersion_cm-1": {"(ζ, 0, 0)": {"ζ = 0": [0, 0, 0, 57, 59, 67, 74, 78, 81, 88, 90, 95, 95, 127, 132, 143, 144, 146, 224, 225, 233, 245, 250, 267, 274, 276, 276, 280, 282, 292, 296, 305, 332, 334, 351, 354], "ζ = 1/2*": [47, 51, 67, 68, 72, 73, 77, 79, 79, 87, 92, 95, 109, 124, 127, 136, 143, 145, 230, 231, 246, 254, 258, 266, 268, 268, 275, 281, 282, 293, 297, 298, 335, 339, 357, 359], "ζ = 1": [48, 49, 59, 60, 68, 71, 72, 75, 82, 82, 90, 93, 111, 112, 131, 134, 144, 150, 228, 229, 245, 248, 255, 255, 261, 272, 280, 286, 292, 294, 299, 305, 333, 334, 354, 356]}, "(0, ζ, 0)": {"ζ = 0": [0, 0, 0, 57, 59, 67, 74, 78, 81, 88, 90, 95, 95, 127, 132, 143, 144, 146, 224, 225, 233, 245, 250, 267, 274, 276, 276, 280, 282, 292, 296, 305, 332, 334, 351, 354], "ζ = 1/2*": [27, 42, 61, 64, 67, 69, 72, 77, 78, 84, 86, 89, 91, 125, 133, 137, 144, 149, 225, 227, 238, 247, 253, 260, 267, 273, 279, 286, 287, 295, 299, 304, 331, 333, 352, 355], "ζ = 1": [48, 49, 59, 60, 68, 71, 72, 75, 82, 82, 90, 93, 111, 112, 131, 134, 144, 150, 228, 229, 245, 248, 255, 255, 261, 272, 280, 286, 292, 294, 299, 305, 333, 334, 354, 356]}, "(0, 0, ζ)": {"ζ = 0": [0, 0, 0, 57, 59, 67, 74, 78, 81, 88, 90, 95, 95, 127, 132, 143, 144, 146, 224, 225, 233, 245, 250, 267, 274, 276, 276, 280, 282, 292, 296, 305, 332, 334, 351, 354], "ζ = 1/4*": [27, 28, 55, 55, 67, 70, 73, 76, 81, 90, 91, 94, 94, 129, 131, 140, 143, 145, 226, 227, 243, 247, 254, 266, 269, 277, 278, 282, 283, 286, 294, 306, 335, 337, 352, 354], "ζ = 1/2": [45, 45, 47, 47, 71, 71, 78, 78, 91, 91, 94, 94, 114, 114, 133, 133, 144, 144, 228, 228, 250, 250, 262, 262, 269, 269, 280, 280, 283, 283, 301, 301, 339, 339, 354, 354]}}, "density_of_states": {"bin_width_cm-1": 20, "percent_of_modes": [0, 1, 5, 18, 11, 2, 8, 5, 0, 0, 0, 6, 9, 11, 10, 3, 5, 6, 0]}, "mean_frequency_cm-1": 188, "mean_frequency_by_element_cm-1": {"Cu": 112, "Sn": 133, "S": 257}, "debye_temperature_of_the_mean_frequency_K": 361, "widest_gap_cm-1": 74, "branch_groups": [{"branches": 18, "range_cm-1": [0, 150], "kinetic_energy_percent": {"Cu": 60, "Sn": 27, "S": 13}}, {"branches": 14, "range_cm-1": [224, 306], "kinetic_energy_percent": {"S": 87}}, {"branches": 2, "range_cm-1": [329, 341], "kinetic_energy_percent": {"S": 87, "Sn": 13}}, {"branches": 2, "range_cm-1": [351, 360], "kinetic_energy_percent": {"S": 80, "Sn": 20}}], "zero_point_energy_meV_per_atom": 35.0, "vibrational_free_energy_meV_per_atom": {"50 K": 34, "100 K": 30, "200 K": 11, "298 K": -18, "600 K": -151, "1000 K": -385}, "vibrational_entropy_J_per_K_mol_atoms": {"50 K": 4.4, "100 K": 11.9, "200 K": 24.3, "298 K": 33.1, "600 K": 49.7, "1000 K": 62.3}, "isochoric_heat_capacity_J_per_K_mol_atoms": {"50 K": 7.6, "100 K": 14.4, "200 K": 20.9, "298 K": 22.9, "600 K": 24.4, "1000 K": 24.7}, "isochoric_specific_heat_at_298_K_J_per_g_K": 0.402, "mean_on_site_force_constant_N_per_m": {"Cu": 60, "Sn": 187, "S": 137}, "rms_displacement_along_one_axis_at_298_K_Å": {"Cu": 0.128, "Sn": 0.096, "S": 0.099}, "rms_displacement_along_one_axis_at_0_K_Å": {"Cu": 0.054, "Sn": 0.039, "S": 0.051}, "rms_displacement_by_axis_at_298_K_Å": {"Cu": {"a": 0.129, "b": 0.128, "c": 0.127}, "Sn": {"a": 0.095, "b": 0.096, "c": 0.098}, "S": {"a": 0.098, "b": 0.098, "c": 0.101}}}, "measured": ["Measured on Cu2SnS3 (phase not stated): Debye temperature 214 K.", "Measured on Cu2SnS3 (phase not stated): Debye temperature 218 K.", "Measured on Cu2SnS3 (phase not stated): heat capacity 151 J/(mol K), or 25.1 J/(K·mol of atoms) (300 K).", "Measured on Cu2SnS3 (phase not stated): heat capacity 151 J/(mol K) (300 K).", "Measured on Cu2SnS3 (phase not stated): standard entropy 196.3 J/(mol K) (298 K, EMF)."], "ground_state": {"method": "r²SCAN", "program": "dft", "energy_above_hull_meV_per_atom": 19, "magnetic_order": "none"}, "notes_on_the_results": {"notes": ["For the interpolation, each force constant is shared among its pair's periodic images, with weights that fall as the seventh power of their distance, and the shares are then adjusted to meet Born and Huang's conditions of rotational invariance and zero stress. That leaves the modes at the superlattice's own wavevectors as they were calculated.", "The zone's boundary is listed only where a wave doubles the cell. The softest mode there has 46% of its kinetic energy on Cu, 32% on Sn and 23% on S. Cu moves furthest.", "It's calculated as a metal, without LO–TO splitting, so if the real crystal has a gap, the top of each band of modes may be too low.", "The dispersion's lines are in the reciprocal axes of the conventional cell, and run from Γ up to the wave that doubles the primitive cell. A point with * is interpolated, which is least sure for the lowest branches, and can make a real mode imaginary, or an imaginary one real."]}, "run_times": {"this_property": ["r²SCAN single point, 163 runs: from 20 s (12 atoms, 480 k-points) to 4.3 min (24 atoms, 240 k-points) on 16 vCPUs, summing to 3.5 h.", "phonopy, phonon spectrum and thermal properties from given force constants (12 atoms): 2 s on 4 vCPUs (Intel Xeon).", "phonopy, phonon spectrum and thermal properties from given force constants (12 atoms): 3 s on 1 vCPU (Intel Xeon).", "phonopy, phonon density of states from given force constants (12 atoms): 1 s on 1 vCPU (Intel Xeon).", "phonopy, phonon dispersion from given force constants (12 atoms): 1 s on 1 vCPU (Intel Xeon).", "Together these used 56 vCPU-hours."]}}